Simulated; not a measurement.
{"formula": "Sc2NiPt3Ga2", "space_group": "P3m1", "property": "plasma frequency and Fermi velocity", "method": {"name": "r²SCAN", "program": "The DFT code and BoltzTraP2 26.3.1", "known_error": "In our tests on 28 metals, its plasma frequencies missed the measured ones by 13% in the median and were mostly too high, most of all in the magnets Fe and FeSn, at 1.7 and 2.6 times the measured."}, "notes": ["BoltzTraP2 interpolated the bands from 198 irreducible k-points. The sums over the Fermi surface are at 300 K, without spin–orbit coupling. The plasma frequency is Drude's, unscreened. All electrons are taken to have one mean free path λ, which isn't calculated. Correlations that make electrons heavier are left out."], "values": {"plasma_frequency_eV": 4.54, "rms_fermi_velocity_1e5_m_per_s": 4.47, "resistivity_times_mean_free_path_1e-16_ohm_m2": 12.2, "lowest_plasma_frequency_eV": 3.48, "highest_plasma_frequency_eV": 4.99, "resistivity_times_mean_free_path_along_best_axis_1e-16_ohm_m2": 10.2, "resistivity_times_mean_free_path_along_worst_axis_1e-16_ohm_m2": 19.6}, "structure": {"cell": {"a": 4.219, "c": 8.519}, "sites": [["Sc", "1a", 0, 0, 0], ["Sc", "1b", "1/3", "2/3", 0.4906], ["Ni", "1a", 0, 0, 0.3268], ["Pt", "1a", 0, 0, 0.6417], ["Pt", "1b", "1/3", "2/3", 0.1668], ["Pt", "1b", "1/3", "2/3", 0.8352], ["Ga", "1c", "2/3", "1/3", 0.2536], ["Ga", "1c", "2/3", "1/3", 0.7427]], "relaxed_in": "r²SCAN", "starting_structure": "a calculated one from the Open Quantum Materials Database"}, "ground_state": {"method": "r²SCAN", "program": "dft", "energy_above_hull_meV_per_atom": 28, "magnetic_order": "none"}, "notes_on_the_results": {"notes": ["The plasma frequency is 4.99 eV in the ab plane and 3.48 along c, with a root mean square of 4.54. On their own k-mesh, these sums have 0.65 states per eV and atom at the Fermi level.", "The resistivity times λ is 10.2 × 10⁻¹⁶ Ω m² in the ab plane and 19.6 along c, with a harmonic mean of 12.2."]}, "run_times": {"this_property": ["r²SCAN single point with band energies (8 atoms, 450 k-points, bands at 84 k-points): 25 s on 4 vCPUs (AMD EPYC).", "r²SCAN single point with band energies, 2 runs (8 atoms, 450 k-points): 13 s (bands at 198 k-points) and 18 s (bands at 320 k-points) on 16 vCPUs (AMD EPYC).", "BoltzTraP2, band interpolation and Boltzmann transport, 2 runs (8 atoms, 5 bands): 5 s (84 irreducible k-points) and 5 s (198 irreducible k-points) on 4 vCPUs (AMD EPYC).", "Together these used 11 vCPU-minutes."]}}